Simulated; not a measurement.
{"material": "ZrO2 with Sn on 6.25% of the cation sites, as a (001) film at 0% biaxial strain", "series": ["ZrO2 with 2 X on cation sites, in a cell of 32 formula units, as a (001) film at 0% strain: the element X changes", "Fluorite oxides with 2 Sn on cation sites, in a cell of 32 formula units, as a (001) film at 0% strain: the host changes", "ZrO2 with 2 Sn on cation sites, in a cell of 32 formula units, as a (001) film: the strain changes"], "method": "Plane-wave PAW DFT in our DFT code, with static nuclei, in a neutral periodic cell of 32 formula units, Zr30Sn2O64. Structures were searched with the learned potential PET-MAD, which also proposed the steps, and relaxed on r²SCAN+rVV10's forces at the k-point (¼, ¼, ¼). Values in r²SCAN, PBEsol and LDA are each relaxed again in that functional, on its own lattice, and HSE06's are single points on the r²SCAN+rVV10 structures. Energies, gaps and charges are taken on four k-points that include Γ, after a search for lower electronic states, which also tries spin in the main method, and in the others if the gap is narrow. A gap is between the last filled and the first empty level there, a defect's included. The smooth cutoff is centred at 570 eV, or 510 eV in HSE06. The film is a bulk cell with no surfaces, whose plane is held at this strain from the same composition's stress-free polar phase (positive is tensile). It can stretch and shear out of that plane. The polar phase's long axis is a, its polar and spacer layers alternate along b, and its polar axis is c. Space groups are those of the pure oxides. The starting state was tested for a plateau by relaxing its atoms further, towards 0.001 eV/Å, and then its cell if they moved, and any fall of over 0.5 meV per formula unit was kept. The reversed states and any minimum on a route weren't tested so. The cations are in one fixed quasi-random arrangement. Coordinations are Hoppe's effective ones, with their weighted bond lengths. The dopants' and vacancies' sites aren't searched again in the reversed state, so it can differ in energy. Uniform reversal is a climbing elastic band on which the rows of anions along c are held in step, as is the ions' net shift along a and b. The atoms are otherwise free. A barrier is its top over the starting state. That top wasn't tested for a second unstable direction, so a lower way may lie beside it. The polarisation is half the charge that a reversal moves along c, by Berry phases. Those phases, and the images' and the reversed state's energies, are at (¼, ¼, ¼). The steepest slope is the field along c at which the band's own path would run downhill throughout. Nothing is relaxed in a field, so it only estimates the intrinsic coercive field. Real films switch by nuclei and moving walls, at lower fields. The free path holds no atoms, and its barrier depends on the cell's size. It was searched with PET-MAD, on which its way between the saddles rests. The other methods have only the saddle that is highest in the main one.", "known_errors": ["The checks against measurements give mean differences, for r²SCAN+rVV10 unless another method is named. Our marks were set beforehand. A value's is in brackets, and changes between compositions or stresses have to be within 50% of their size, with 80% going the right way.", "The polarisation by the tetragonal route, against spontaneous ones inferred from Y-doped HfO2 films: 12% off on 3 values (mark 20%). This met our marks.", "That polarisation, against √3 times the remanent one of (111) HfO2 films with Ce, Y or Zr: 2.1 times as large on 5 values (mark 20%); the changes are 46% off; 2 of 2 go the right way. This missed our marks. A remanent value counts only the part of a film that is polar and switches.", "The steepest slope of a uniform reversal's energy against its polarisation, on the route where it's least, against the coercive fields along c of (111) HfO2 films with Ce, Y or Zr: 7.7 times as large on 5 values (mark 50%). This missed our marks. Films switch by nuclei and moving walls.", "Barriers have no measured values. Other dopants weren't checked, nor the effects of vacancies or strain.", "VASP's r²SCAN+rVV10 differs by 4% on 22 barriers (of 74 meV per formula unit on average).", "In undoped crystals, on 24 barriers (of 106 meV per formula unit on average), the differences from the RPA are 5% for r²SCAN+rVV10, 7% for r²SCAN, 5% for PBEsol, 9% for LDA and 12% for HSE06.", "The free path is searched twice, the second time harder, and the lower sound one is kept. ", "Our DFT code warns that the Berry phases' mesh is coarse, but 2×2×4 k-points changed 15 polarisations by 0.3% at most.", "Another quasi-random arrangement of the dopants changed 48 uniform barriers by 11% on average, and 37 meV per formula unit at most."], "starting_state": {"r²SCAN+rVV10": {"a_b_c_A": [5.275, 5.057, 5.084], "angles_deg": [90.3, 90.0, 90.0], "volume_per_cation_site_A3": 33.9, "by_element": {"Sn": {"coordination": 6.4, "bond_A": 2.112, "bader_charge_e": 2.6}, "Zr": {"coordination": 6.7, "bond_A": 2.146, "bader_charge_e": 2.69}, "O": {"coordination": 3.4, "bond_A": 2.143, "bader_charge_e": -1.34}}, "mean_anion_shifts_from_fluorite_A": {"tetragonal_along_a": 0.362, "polar_along_c": 0.278, "antipolar_along_c": 0.28}, "mean_stress_in_the_plane_GPa": 0.0}, "gap_eV": {"r²SCAN+rVV10": 4.2, "HSE06": 5.3}}, "uniform_reversal": {"by the tetragonal structure": {"motion": "The threefold oxygens go back through their fluorite sites, and the same layers end polar.", "barrier_meV_per_formula_unit": {"r²SCAN+rVV10": 43.0, "r²SCAN": 42.9, "PBEsol": 40.7, "LDA": 38.3, "HSE06": 40.9}, "polarisation_uC_per_cm2": {"r²SCAN+rVV10": 51.7, "r²SCAN": 48.6, "PBEsol": 52.4, "LDA": 54.9}, "steepest_slope_as_a_field_there_and_back_MV_per_cm": {"r²SCAN+rVV10": [9.0, 11.2], "r²SCAN": [8.4, 11.3], "PBEsol": [9.0, 10.5], "LDA": [9.5, 10.4]}, "reversed_state's_energy_meV_per_formula_unit": {"r²SCAN+rVV10": 1.0, "r²SCAN": 1.3, "PBEsol": 0.9, "LDA": 0.8}, "r²SCAN+rVV10": {"tetragonal_minimum": "yes", "anions'_mean_travel_against_the_cations_A": 0.559, "effective_charge_of_an_anion_over_that_travel_e": -1.96, "images": {"charge_switched_uC_per_cm2": [0.0, 7.1, 14.1, 21.4, 30.1, 39.4, 51.3, 62.9, 74.2, 81.4, 88.8, 96.0, 103.4], "energy_meV_per_formula_unit": [0.0, 5.7, 18.2, 30.6, 35.9, 32.7, 28.5, 35.8, 43.2, 38.9, 25.1, 8.6, 1.0], "largest_force_left_eV_per_A": 0.03}}, "top": {"r²SCAN+rVV10": {"a_b_c_A": [5.275, 5.057, 5.096], "angles_deg": [89.8, 90.0, 90.0], "volume_per_cation_site_A3": 33.99, "by_element": {"Sn": {"coordination": 5.4, "bond_A": 2.07, "bader_charge_e": 2.58}, "Zr": {"coordination": 6.2, "bond_A": 2.134, "bader_charge_e": 2.69}, "O": {"coordination": 3.1, "bond_A": 2.13, "bader_charge_e": -1.34}}, "mean_anion_shifts_from_fluorite_A": {"tetragonal_along_a": 0.316, "polar_along_c": -0.115, "antipolar_along_c": -0.086}, "mean_stress_in_the_plane_GPa": -0.5}, "gap_eV": {"r²SCAN+rVV10": 4.46, "HSE06": 5.56}}}, "with the layers changing roles": {"motion": "The spacer layers turn polar as the polar ones turn into spacers. Halfway is the Pbcn structure, or the tetragonal one where the antipolar shift vanishes.", "barrier_meV_per_formula_unit": {"r²SCAN+rVV10": 39.2, "r²SCAN": 36.8, "PBEsol": 38.5, "LDA": 37.6, "HSE06": 36.4}, "polarisation_uC_per_cm2": {"r²SCAN+rVV10": 51.5, "r²SCAN": 48.3, "PBEsol": 52.2, "LDA": 54.8}, "steepest_slope_as_a_field_there_and_back_MV_per_cm": {"r²SCAN+rVV10": [9.8, 9.8], "r²SCAN": [9.4, 9.4], "PBEsol": [9.6, 9.6], "LDA": [9.9, 9.9]}, "reversed_state's_energy_meV_per_formula_unit": {"r²SCAN+rVV10": 0.0, "r²SCAN": 0.0, "PBEsol": 0.0, "LDA": 0.0}, "antipolar_shift_near_halfway_A": {"r²SCAN+rVV10": 0.03, "r²SCAN": 0.03, "PBEsol": 0.03, "LDA": 0.02}, "r²SCAN+rVV10": {"anions'_mean_travel_against_the_cations_A": 0.557, "effective_charge_of_an_anion_over_that_travel_e": -1.96, "images": {"charge_switched_uC_per_cm2": [0.0, 9.0, 16.8, 23.7, 30.7, 38.2, 51.2, 64.6, 72.3, 79.3, 86.3, 94.1, 103.0], "energy_meV_per_formula_unit": [0.0, 9.3, 25.1, 35.6, 39.2, 37.0, 32.7, 36.9, 39.2, 35.6, 24.9, 9.1, 0.0], "largest_force_left_eV_per_A": 0.04}}, "top": {"r²SCAN+rVV10": {"a_b_c_A": [5.275, 5.057, 5.098], "angles_deg": [90.5, 90.0, 90.0], "volume_per_cation_site_A3": 33.99, "by_element": {"Sn": {"coordination": 5.7, "bond_A": 2.074, "bader_charge_e": 2.59}, "Zr": {"coordination": 6.2, "bond_A": 2.132, "bader_charge_e": 2.69}, "O": {"coordination": 3.1, "bond_A": 2.129, "bader_charge_e": -1.34}}, "mean_anion_shifts_from_fluorite_A": {"tetragonal_along_a": 0.318, "polar_along_c": -0.106, "antipolar_along_c": 0.098}, "mean_stress_in_the_plane_GPa": -0.8}, "gap_eV": {"r²SCAN+rVV10": 4.48, "HSE06": 5.58}}}, "across the cation planes": {"motion": "The threefold oxygens go on through a plane of cations, by the Pbcm structure. That moves charge the opposite way to the other two routes.", "barrier_meV_per_formula_unit": {"r²SCAN+rVV10": 131.9, "r²SCAN": 146.9, "PBEsol": 136.9, "LDA": 131.9, "HSE06": 167.8}, "polarisation_uC_per_cm2": {"r²SCAN+rVV10": 68.6, "r²SCAN": 71.0, "PBEsol": 68.3, "LDA": 67.7}, "steepest_slope_as_a_field_there_and_back_MV_per_cm": {"r²SCAN+rVV10": [13.5, 13.5], "r²SCAN": [14.4, 14.4], "PBEsol": [14.1, 14.1], "LDA": [14.1, 14.1]}, "reversed_state's_energy_meV_per_formula_unit": {"r²SCAN+rVV10": 0.2, "r²SCAN": 0.2, "PBEsol": 0.2, "LDA": 0.2}, "r²SCAN+rVV10": {"anions'_mean_travel_against_the_cations_A": 0.714, "effective_charge_of_an_anion_over_that_travel_e": -2.03, "images": {"charge_switched_uC_per_cm2": [0.0, 8.5, 19.0, 32.4, 49.2, 68.7, 88.2, 104.9, 118.3, 128.7, 137.2], "energy_meV_per_formula_unit": [0.0, 7.9, 32.5, 70.4, 111.9, 131.9, 111.9, 70.6, 32.5, 8.2, 0.2], "largest_force_left_eV_per_A": 0.03}}, "top": {"r²SCAN+rVV10": {"a_b_c_A": [5.275, 5.057, 4.958], "volume_per_cation_site_A3": 33.06, "by_element": {"Sn": {"coordination": 5.9, "bond_A": 2.086, "bader_charge_e": 2.58}, "Zr": {"coordination": 6.2, "bond_A": 2.133, "bader_charge_e": 2.68}, "O": {"coordination": 3.1, "bond_A": 2.116, "bader_charge_e": -1.34}}, "mean_anion_shifts_from_fluorite_A": {"tetragonal_along_a": 0.371, "polar_along_c": 0.62, "antipolar_along_c": 0.62}, "mean_stress_in_the_plane_GPa": 1.1}, "gap_eV": {"r²SCAN+rVV10": 4.34, "HSE06": 5.35}}}}, "easiest_uniform_route": {"r²SCAN+rVV10": "with the layers changing roles", "r²SCAN": "with the layers changing roles", "PBEsol": "with the layers changing roles", "LDA": "with the layers changing roles or by the tetragonal structure (within 2 meV)", "HSE06": "with the layers changing roles"}, "lowest_free_path_found": {"search": "PET-MAD relaxed 14 paths, towards 3 reversed states. The one that was kept, by its r²SCAN+rVV10 top, began as the route with the layers changing roles, taken as a moving front. It has 2 high summits in PET-MAD, of which r²SCAN+rVV10 refined 2.", "barrier_meV_per_formula_unit": {"r²SCAN+rVV10": 35.0, "r²SCAN": 33.0, "PBEsol": 35.0, "LDA": 34.1, "HSE06": 31.4}, "r²SCAN+rVV10": {"barrier_eV_per_cell": 1.12, "barrier_over_the_lowest_uniform_one": 0.89, "rows_of_oxygen_at_the_top": {"under a fifth of the way": 0, "on their way": 8, "over four fifths of the way": 8}}, "top": {"r²SCAN+rVV10": {"a_b_c_A": [5.275, 5.057, 5.103], "angles_deg": [90.8, 90.1, 90.0], "volume_per_cation_site_A3": 34.03, "by_element": {"Sn": {"coordination": 5.7, "bond_A": 2.061, "bader_charge_e": 2.59}, "Zr": {"coordination": 6.3, "bond_A": 2.133, "bader_charge_e": 2.69}, "O": {"coordination": 3.1, "bond_A": 2.129, "bader_charge_e": -1.34}}, "mean_anion_shifts_from_fluorite_A": {"tetragonal_along_a": 0.321, "polar_along_c": -0.109, "antipolar_along_c": 0.105}, "mean_stress_in_the_plane_GPa": -0.8}, "gap_eV": {"r²SCAN+rVV10": 4.56, "HSE06": 5.66}}}, "changes": {"from": "ZrO2 with Sn on 6.25% of the cation sites, stress-free", "the barrier to uniform reversal by the tetragonal structure, in meV per formula unit": {"r²SCAN+rVV10": 3.3, "r²SCAN": 4.5, "PBEsol": 2.8, "LDA": 2.4, "HSE06": 3.2, "methods_agree_on_the_sign": "yes"}, "the barrier to uniform reversal with the layers changing roles, in meV per formula unit": "Not compared, as the two cases' bands pass by different structures halfway.", "the barrier to uniform reversal across the cation planes, in meV per formula unit": {"r²SCAN+rVV10": 2.4, "r²SCAN": 3.3, "PBEsol": 2.1, "LDA": 1.8, "HSE06": 3.5, "methods_agree_on_the_sign": "too close to tell"}, "the barrier on the lowest free path found, in meV per formula unit": {"r²SCAN+rVV10": 0.6, "r²SCAN": 0.6, "PBEsol": 0.7, "LDA": 1.1, "HSE06": 0.1, "methods_agree_on_the_sign": "too close to tell", "note": "In the other case the free path's top may not be its true saddle."}, "the polarisation that reverses by the tetragonal structure, in μC/cm²": {"r²SCAN+rVV10": -0.1, "r²SCAN": -0.2, "PBEsol": -0.1, "LDA": 0.0, "methods_agree_on_the_sign": "too close to tell"}, "the polarisation that reverses across the cation planes, in μC/cm²": {"r²SCAN+rVV10": 0.1, "r²SCAN": 0.2, "PBEsol": 0.1, "LDA": 0.1, "methods_agree_on_the_sign": "too close to tell"}}, "r²SCAN+rVV10_structure_at_the_top_with_the_layers_changing_roles": {"cell_A": [[10.551, 0.0, 0.0], [0.0, 10.113, 0.0], [0.0, -0.09, 10.195]], "fractional_positions": {"Sn": "0.0168 0.9991 0.0225; 0.2326 0.4983 0.2745", "Zr": "0.0072 0.9963 0.5274; 0.9928 0.2474 0.2730; 0.9908 0.2565 0.7758; 0.0076 0.4977 0.0234; 0.0066 0.4967 0.5270; 0.9903 0.7512 0.2742; 0.9928 0.7570 0.7777; 0.2401 0.9951 0.2787; 0.2462 0.9989 0.7721; 0.2564 0.2567 0.0271; 0.2597 0.2512 0.5245; 0.2439 0.4973 0.7750; 0.2583 0.7553 0.0247; 0.2577 0.7484 0.5241; 0.5041 0.9991 0.0270; 0.5066 0.9960 0.5236; 0.4981 0.2510 0.2761; 0.4928 0.2545 0.7760; 0.5053 0.4997 0.0271; 0.5073 0.4958 0.5230; 0.4971 0.7498 0.2755; 0.4939 0.7535 0.7749; 0.7453 0.9954 0.2738; 0.7421 0.9999 0.7760; 0.7512 0.2509 0.0241; 0.7577 0.2524 0.5256; 0.7472 0.4962 0.2737; 0.7419 0.4986 0.7764; 0.7517 0.7524 0.0250; 0.7574 0.7532 0.5265", "O": "0.1604 0.1158 0.1323; 0.0888 0.1105 0.3807; 0.1627 0.1106 0.6283; 0.0864 0.1164 0.8802; 0.1004 0.3695 0.1490; 0.1521 0.3656 0.3973; 0.1025 0.3665 0.6483; 0.1465 0.3710 0.8994; 0.1620 0.6166 0.1321; 0.0883 0.6103 0.3794; 0.1632 0.6095 0.6287; 0.0888 0.6168 0.8817; 0.0980 0.8696 0.1480; 0.1476 0.8635 0.3981; 0.1033 0.8664 0.6488; 0.1490 0.8727 0.8989; 0.4110 0.1476 0.1261; 0.3424 0.1278 0.3834; 0.4111 0.1335 0.6338; 0.3358 0.1404 0.8803; 0.3496 0.3939 0.1522; 0.4049 0.3684 0.4057; 0.3526 0.3803 0.6498; 0.3961 0.3835 0.8997; 0.4151 0.6494 0.1232; 0.3417 0.6241 0.3802; 0.4123 0.6354 0.6311; 0.3384 0.6386 0.8797; 0.3500 0.8903 0.1471; 0.3976 0.8727 0.4004; 0.3526 0.8788 0.6483; 0.3979 0.8836 0.8979; 0.6583 0.1138 0.1324; 0.5905 0.1104 0.3804; 0.6615 0.1123 0.6288; 0.5869 0.1148 0.8817; 0.6008 0.3699 0.1490; 0.6529 0.3677 0.3979; 0.6028 0.3682 0.6494; 0.6452 0.3708 0.8998; 0.6601 0.6127 0.1319; 0.5911 0.6106 0.3796; 0.6628 0.6129 0.6301; 0.5894 0.6150 0.8814; 0.5992 0.8703 0.1492; 0.6490 0.8668 0.3988; 0.6025 0.8685 0.6489; 0.6471 0.8708 0.8994; 0.9077 0.1229 0.1300; 0.8397 0.1369 0.3803; 0.9126 0.1389 0.6301; 0.8328 0.1482 0.8735; 0.8514 0.3710 0.1501; 0.9022 0.3799 0.3978; 0.8528 0.3847 0.6480; 0.8950 0.3891 0.8976; 0.9078 0.6271 0.1337; 0.8400 0.6360 0.3824; 0.9143 0.6407 0.6301; 0.8380 0.6451 0.8771; 0.8460 0.8675 0.1553; 0.8985 0.8822 0.3989; 0.8531 0.8839 0.6499; 0.8986 0.8923 0.9029"}}, "run_times": ["tighter r²SCAN+rVV10 relaxations of the phases in our DFT code, 6 runs (96 atoms): 55 to 88 s each on 8 vCPUs (AMD EPYC, AMD EPYC 9755).", "one route's r²SCAN+rVV10 relaxations and elastic bands in our DFT code, with starts and steps from PET-MAD, 3 runs (96 atoms): 513 to 1,081 s each on 8 vCPUs (AMD EPYC 9755).", "a search for paths with PET-MAD, and its r²SCAN+rVV10 saddles in our DFT code, 2 runs (96 atoms): 1,044 to 1,584 s each on 16 vCPUs (AMD EPYC 9755).", "r²SCAN+rVV10 single points in our DFT code, with a search for lower electronic states and Bader charges (96 atoms): 1,605 s on 8 vCPUs (AMD EPYC 9755).", "the phases, bands and saddle relaxed again in r²SCAN, in our DFT code, with steps from PET-MAD (96 atoms): 1,727 s on 8 vCPUs (AMD EPYC 9755).", "tighter r²SCAN relaxations of the phases in our DFT code (96 atoms): 232 s on 8 vCPUs (AMD EPYC 9755).", "r²SCAN single points in our DFT code, with a search for lower electronic states (96 atoms): 725 s on 8 vCPUs (AMD EPYC 9755).", "the phases, bands and saddle relaxed again in PBEsol, in our DFT code, with steps from PET-MAD (96 atoms): 1,531 s on 8 vCPUs (AMD EPYC 9755).", "tighter PBEsol relaxations of the phases in our DFT code (96 atoms): 172 s on 8 vCPUs (AMD EPYC 9755).", "PBEsol single points in our DFT code, with a search for lower electronic states (96 atoms): 165 s on 8 vCPUs (AMD EPYC 9755).", "the phases, bands and saddle relaxed again in LDA, in our DFT code, with steps from PET-MAD (96 atoms): 1,390 s on 8 vCPUs (AMD EPYC 9755).", "tighter LDA relaxations of the phases in our DFT code (96 atoms): 153 s on 8 vCPUs (AMD EPYC 9755).", "LDA single points in our DFT code, with a search for lower electronic states (96 atoms): 229 s on 8 vCPUs (AMD EPYC 9755).", "HSE06 single points in our DFT code, with a search for lower electronic states (96 atoms): 59 s on one H100.", "r²SCAN+rVV10 single points in our DFT code, with a search for lower electronic states and Berry phases (96 atoms): 1,854 s on 8 vCPUs (AMD EPYC 9755).", "r²SCAN single points in our DFT code, with a search for lower electronic states and Berry phases (96 atoms): 1,989 s on 8 vCPUs (AMD EPYC 9755).", "PBEsol single points in our DFT code, with a search for lower electronic states and Berry phases (96 atoms): 569 s on 8 vCPUs (AMD EPYC 9755).", "LDA single points in our DFT code, with a search for lower electronic states and Berry phases (96 atoms): 574 s on 8 vCPUs (AMD EPYC 9755)."]}